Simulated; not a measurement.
{"material": "amorphous Si₇₈P₂₂ oxide", "nominal_atomic_percent": {"O": 67.85, "P": 7.07, "Si": 25.08}, "how_its_cells_were_made": "The learned potential PET-MAD-S 1.6 cooled 6 melts of about 100 atoms (starting temperature 4400 to 4500 K) at 96 to 99 K/ps, with its pressure corrected to DFT's, to 45% of their starting temperature, and then to 300 K in a few ps. VASP, in r²SCAN+rVV10 without spin, then relaxed each glass's atoms and volume at 0 K. Springs kept the hot anions from pairing. So fast a quench leaves more disorder than a real glass has, and the composition may really crystallise or unmix.", "cells": 6, "density": {"method": "The volume that VASP's r²SCAN+rVV10 gave after the learned potential's quench.", "known_error": "It was 4% from the measured density (root mean square) in 45 oxide glasses and dense films.", "g_per_cm3": 2.33}, "thermal_conductivity": {"method": "Calculated by the harmonic theory of Allen and Feldman, in r²SCAN+rVV10 without spin, by our plane-wave PAW DFT code. That relaxed each cell's atoms again at its volume, to 0.003 eV/Å, and found its force constants by perturbation theory, at 500 eV and Γ. They were interpolated to 4×4×4 wavevectors, with the long-ranged forces of the Born charges. A mode's diffusivity sums its couplings to the others by the heat flux, and we gave that sum's delta function a Gaussian's standard deviation of 1.5 to 1.6 meV, which is four spacings of the lower half of the modes. The modes have Bose–Einstein statistics, and the structure is frozen at every temperature. Anharmonicity, the long free paths of sound waves, any electrons' heat and a film's interfaces are left out.", "known_error": "It usually reads low, and it failed its check on films. For about 55 bulk oxide glasses at room temperature, it gave a median 0.8 of the measured value, and 0.65 to 1.1 for eight in ten. About a quarter of those were measured as diffusivities, which we multiplied by our own heat capacities. For 19 oxide and nitride films the median was 0.8 too, but that range was 0.5 to 1.6, and it predicted the changes between one laboratory's films no better than assuming none. In–Zn and In–Ga–Zn oxides read 0.45 to 0.75, and no oxide of Hf or Zr could be checked. Other temperatures are nearly unchecked, and the cold values can be much lower still, as Si₃N₄'s was at 100 K.", "numerical_tests": "In tests on three to fourteen oxide cells each, other k-points, a higher cutoff or HSE06 moved the value at 300 K by under 2%. Twice the atoms moved Al₂O₃'s by 2%, and SiO₂'s by −1 ± 8%. VASP's force constants, with our own sum, agreed within 3% in two cells.", "cautions": ["Some of these results are doubtful; see the notes after them."], "at_300_k_w_per_m_k": 0.89, "its_standard_error_over_the_cells": 0.04, "by_cell_at_300_k_w_per_m_k": {"1": 0.792, "2": 0.801, "3": 1.0, "4": 0.823, "5": 0.961, "6": 0.963}, "thermal_diffusivity_at_300_k_mm2_per_s": 0.523, "by_temperature_w_per_m_k": {"100 K": 0.443, "150 K": 0.615, "200 K": 0.736, "250 K": 0.824, "300 K": 0.89, "400 K": 0.982, "500 K": 1.04, "600 K": 1.08}, "notes_on_the_results": {"cautions": ["In cell 3, some interpolated modes away from Γ are imaginary, and are left out."]}}, "minimum_thermal_conductivity": {"method": "Cahill and Pohl's formula, for comparison, with the speeds of sound from Voigt's averages of VASP's r²SCAN+rVV10 elastic constants. For those a learned potential proposed how the ions follow a strain.", "known_error": "For about 75 oxides and nitrides, the value at 300 K was a median 1.0 times the measured one, and 0.7 to 1.6 for eight in ten. Such cells' Young's moduli average about a fifth under the measured ones, so the speeds are probably a tenth low.", "longitudinal_and_transverse_speeds_km_per_s": [5.46, 3.29], "at_300_k_w_per_m_k": 1.0, "at_high_temperature_w_per_m_k": 1.1}, "thermodynamics": {"method": "Our harmonic sums over the same r²SCAN+rVV10 modes of our DFT code, at constant volume.", "known_error": "They weren't checked against measurements. They leave out anharmonicity, expansion, the glass transition and the configurational entropy.", "heat_capacity_j_per_g_k": {"100 K": 0.265, "150 K": 0.412, "200 K": 0.537, "250 K": 0.642, "300 K": 0.731, "400 K": 0.868, "500 K": 0.963, "600 K": 1.03}, "vibrational_entropy_at_300_k_j_per_k_and_mole_of_atoms": 14.3, "zero_point_energy_mev_per_atom": 106.0}, "vibrations": {"method": "Our sums over the same harmonic r²SCAN+rVV10 modes and Allen–Feldman diffusivities of our DFT code, with the cells pooled. A participation ratio is 1 where all atoms share a mode's energy equally.", "known_error": "They weren't checked against measurements. In four cells of various glasses, VASP's wavenumbers agreed within about 5 cm⁻¹ (root mean square). So small a cell describes the lowest band poorly, and overstates a localised mode's participation ratio.", "columns": ["per cent of the modes", "their mean diffusivity in mm²/s", "per cent of the conductivity at 300 K", "their mean participation ratio at Γ", "per cent of the infrared intensity at Γ, by the Born charges of every cell"], "by_wavenumber_per_cm": {"0 to 100": [6.7, 0.861, 18.4, 0.46, 0.1], "100 to 200": [11.5, 0.765, 27.3, 0.5, 0.3], "200 to 300": [10.8, 0.628, 19.6, 0.47, 0.7], "300 to 400": [12.7, 0.468, 15.4, 0.48, 3.5], "400 to 500": [12.4, 0.303, 8.5, 0.45, 12.4], "500 to 600": [5.8, 0.282, 3.1, 0.38, 3.5], "600 to 700": [4.7, 0.352, 2.5, 0.39, 2.2], "700 to 800": [6.3, 0.318, 2.4, 0.32, 3.4], "800 to 900": [6.5, 0.164, 1.1, 0.22, 4.4], "900 to 1000": [2.1, 0.053, 0.1, 0.07, 10.5], "1000 to 1100": [7.8, 0.151, 0.6, 0.2, 36.7], "1100 to 1200": [7.6, 0.244, 0.7, 0.23, 16.1], "1200 to 1300": [3.4, 0.228, 0.2, 0.14, 3.7], "1300 to 1400": [1.7, 0.046, 0.0, 0.04, 2.3], "1400 to 1500": [0.1, 0.015, 0.0, 0.03, 0.1]}}, "dielectric_response": {"method": "Perturbation theory in r²SCAN+rVV10 by our DFT code, on a shifted 2×2×2 mesh, with the ions' part from the harmonic modes at Γ. One soft mode can dominate that part in a cell, so these are medians over every cell.", "known_error": "These weren't themselves checked against measurements. In 356 oxide cells both constants were a median 2% above those of a method in VASP, whose static constant erred by about 25% against measured oxides. That one was 1.6 to 1.8 times too high for five of nine films with much La or Zr, and only 0.4 to 0.6 of the four highest measured constants, those of Nb₂O₅, SrTa₂O₆, LaLuO₃ and a bismuth borate.", "electronic_dielectric_constant": 2.22, "static_dielectric_constant": 4.32, "mean_born_charges_e": {"O": -1.58, "P": 3.41, "Si": 3.31}}, "run_times": ["r²SCAN+rVV10 relaxation, perturbation theory with a field and Allen–Feldman sums in our DFT code, 6 runs (96 to 103 atoms): 343 to 505 s each on 16 vCPUs (AMD EPYC)."]}